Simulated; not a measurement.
{"formula": "SrAl2O4", "space_group": "P2_1", "property": "relaxed structure and ground state", "method": {"name": "LDA", "program": "dft", "in_general": "The crystal is relaxed with density functional theory in a plane-wave PAW code, using LDA, the local density approximation, with spin. DFT starts from a learned potential's guess (PET-MAD or PET-OMat) where that lies near the starting structure, and from the starting structure too where the guess goes far. A few collinear magnetic orders are tried wherever a moment survives, and the relaxation keeps the starting symmetry unless such an order lowers it. All this is at 0 K, for perfectly ordered crystals, without zero-point energy, spin–orbit coupling, a Hubbard U or long-range dispersion forces.", "caveats": ["Its PAW files were made for PBE, and in tests two programs' LDA formation energies typically differed by 0.01 eV per atom, and by 0.02 in oxides."]}, "values": {"volume_Å3_per_atom": 13.12, "density_g_per_cm3": 3.72, "formation_energy_eV_per_atom": -3.368, "band_gap_eV": 4.34, "least_direct_gap_eV": 4.41, "magnetic_order": "none"}, "structure": {"cell": {"a": 5.114, "b": 8.673, "c": 8.301, "beta": 93.63}, "sites": [["Sr", "2a", 0.1964, 0, 0.033], ["Sr", "2a", 0.2511, 0.9919, 0.4906], ["Al", "2a", 0.1939, 0.3229, 0.322], ["Al", "2a", 0.2216, 0.3262, 0.7109], ["Al", "2a", 0.271, 0.6554, 0.2005], ["Al", "2a", 0.2931, 0.6638, 0.8092], ["O", "2a", 0.0618, 0.2028, 0.8375], ["O", "2a", 0.1076, 0.8335, 0.7915], ["O", "2a", 0.098, 0.5126, 0.7309], ["O", "2a", 0.11, 0.2712, 0.5161], ["O", "2a", 0.3401, 0.504, 0.3339], ["O", "2a", 0.3604, 0.6036, 0.0086], ["O", "2a", 0.4014, 0.1751, 0.2694], ["O", "2a", 0.4355, 0.8253, 0.2645]], "relaxed_in": "LDA", "starting_structure": "a measured one from the Crystallography Open Database", "before_relaxation": {"space_group": "P2_1", "cell": {"a": 5.163, "b": 8.816, "c": 8.447, "beta": 93.42}, "sites": [["Sr", "2a", 0.202, 0, 0.0292], ["Sr", "2a", 0.2507, 0.9929, 0.4905], ["Al", "2a", 0.2025, 0.3222, 0.3191], ["Al", "2a", 0.2236, 0.3244, 0.7087], ["Al", "2a", 0.2713, 0.6535, 0.2003], ["Al", "2a", 0.2842, 0.6615, 0.8105], ["O", "2a", 0.064, 0.1959, 0.826], ["O", "2a", 0.094, 0.8239, 0.794], ["O", "2a", 0.102, 0.5089, 0.735], ["O", "2a", 0.124, 0.2739, 0.513], ["O", "2a", 0.345, 0.4999, 0.327], ["O", "2a", 0.349, 0.6049, 0.01], ["O", "2a", 0.411, 0.1769, 0.264], ["O", "2a", 0.436, 0.8189, 0.265]]}}, "measured": ["Measured at an unlisted temperature: a = 5.163 Å, b = 8.816 Å, c = 8.447 Å and β = 93.42° (Zeitschrift für anorganische und allgemeine Chemie, 1981; COD 2002284). The relaxed volume is 4.3% smaller. In the measured cell, the relaxed fractional coordinates put every atom within 0.11 Å of its measured place."], "notes_on_the_results": {"notes": ["Relaxed SrAl₂O₄: space group P2_1, 28 atoms in the primitive cell, 13.12 Å³ per atom, 3.72 g/cm³", "Neighbours: Sr1 has 8 O at 2.46 to 3.12 Å [2 more O at 3.55 to 3.63 Å]. Sr2 has 7 O (6 at 2.47 to 2.66 and 1 at 2.98 Å) [1 more O at 3.44 Å]. Al1, Al2, Al3 and Al4 have 4 O at 1.73 to 1.76 Å [AlO₄ tetrahedron, angles 102 to 116°]. O1, O2 and O6 have 2 Al at 1.74 to 1.76 Å (117 to 138° apart) and 2 Sr (1 at 2.46 to 2.49 and 1 at 2.98 to 3.12 Å). O3, O4, O7 and O8 have 2 Al at 1.73 to 1.76 Å (120 to 136° apart) and 2 Sr at 2.49 to 2.68 Å. O5 has 2 Al at 1.74 Å (125° apart) and 1 Sr at 2.47 Å. The shortest Al–Al distance is 2.99 Å, Sr–Al 3.18 Å and Sr–Sr 3.79 Å.", "Formation energy: −3.368 eV per atom, from fcc Sr (space group Fm-3m), fcc Al (space group Fm-3m) and O₂ molecules.", "Magnetism: no moments survive from a start with parallel spins.", "Band gap (LDA): 4.34 eV, indirect, from the zone-boundary point k = (0.5, 0, 0) to Γ. The least direct gap is 4.41 eV, at Γ. Here k is in the reciprocal axes of the conventional cell."]}, "run_times": {"this_calculation": ["The learned potential PET-MAD, first guess at the structure, which DFT may not use (28 atoms): 14 s on 4 vCPUs (Intel Xeon).", "LDA single point (28 atoms, 36 k-points, spin-polarised): 22 s on 4 vCPUs (AMD EPYC).", "LDA single point (28 atoms, 108 k-points): 12 s on 16 vCPUs (AMD EPYC).", "LDA relaxation (28 atoms, 36 k-points, 6 steps): 11 s on 16 vCPUs (AMD EPYC).", "LDA single point with band energies (28 atoms, 36 k-points, bands at 66 k-points): 42 s on 16 vCPUs (Intel Xeon).", "LDA single point with band energies, 2 runs (28 atoms, 36 k-points): 20 s (bands at 10 k-points) and 23 s (bands at 20 k-points) on 4 vCPUs (AMD EPYC).", "Together these used 23 vCPU-minutes."]}}